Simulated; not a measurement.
{"formula": "Ca2ScHfBi4", "space_group": "P2/m", "property": "surface energy and work function", "of": {"face": "(1 0 0)", "terminations": ["half a plane of Bi, with Bi at 0.11 Å and CaHf at 1.80 Å beneath it as cut", "half a plane of Bi, with CaSc at 1.73 Å beneath it as cut"]}, "method": {"name": "r²SCAN+rVV10 on a slab", "program": "dft", "known_error": "In our r²SCAN tests, work functions were 0.2 eV too low on average and up to 0.7 (37 faces of 16 crystals), and five elements' mean surface energies within 21% of measurement; compounds' are untested."}, "notes": ["The surface stress is rough: in our test on one face of a metal, it went from 0.8 to 1.9 N/m with the mesh and the thickness.", "The cut leaves half of one plane on each side, and a face that ends in a whole plane can have very different values.", "The cut breaks 10.4 Ca–Bi (3.20 to 3.22 Å), 6.0 Sc–Bi (3.00 Å) and 1.5 Hf–Bi (2.98 Å) bonds per nm², for the two new faces together.", "The slab's two sides differ, so its energy and stress are their means, and any pair of numbers is in the order of the terminations.", "The slab is bare and stoichiometric. A learned potential (PET-OMat) chose its cut and starting positions, from which r²SCAN+rVV10 relaxed it, with its middle held. A reconstruction may have been missed, and no other thickness was tried.", "The values leave out spin–orbit coupling."], "caution": "Some of these results are doubtful; see the notes after them.", "values": {"mean_surface_energy_J_per_m2": 1.03, "work_function_eV": [4.49, 3.94], "mean_tensile_surface_stress_averaged_over_directions_N_per_m": 0.4, "outer_atoms_move_out_from_slab_middle_A": [{"Bi": 0.68}, {"Bi": 0.14}]}, "structure": {"cell": {"a": 7.441, "b": 4.295, "c": 7.818, "beta": 108.43}, "sites": [["Ca", "1a", 0, 0, 0], ["Ca", "1e", 0.5, 0.5, 0], ["Sc", "1f", 0, 0.5, 0.5], ["Hf", "1g", 0.5, 0, 0.5], ["Bi", "2m", 0.2444, 0, 0.7263], ["Bi", "2n", 0.2601, 0.5, 0.2742]], "relaxed_in": "r²SCAN+rVV10", "starting_structure": "a calculated one from the Alexandria database", "slab": {"atoms": 32, "thickness_A": 14.1, "surface_cell": {"a": 7.82, "b": 8.59, "gamma": 90.0}}}, "ground_state": {"method": "r²SCAN+rVV10", "program": "dft", "energy_above_hull_meV_per_atom": 10, "magnetic_order": "none"}, "notes_on_the_results": {"notes": ["Relaxing forms new Bi–Bi bonds of 3.04 Å.", "It moves Bi atoms by up to 1.5 Å, so the values are of a face that has rearranged, and may no longer end as it was cut.", "Another cut of this face gives 1.12 J/m², as the mean of its two sides.", "Another cut of this face gives 1.13 J/m²."]}, "run_times": {"this_property": ["The learned potential PET-OMat, first guess at the structure, which DFT may not use (8 atoms): 6 s on 4 vCPUs (AMD EPYC).", "The learned potential PET-OMat, screening and relaxations of candidate slabs, 4 runs (at most 112 atoms): from 37 s (1 face) to 3.5 min (13 faces) on 16 vCPUs, summing to 6.3 min.", "r²SCAN+rVV10 relaxation in a fixed cell, 5 runs (cell with vacuum): from 24 s (16 atoms, 45 k-points, 4 steps) to 2.9 min (32 atoms, 25 k-points, 7 steps) on 16 vCPUs, summing to 5.7 min.", "r²SCAN+rVV10 single point, 9 runs: from 12 s (8 atoms, 1,001 k-points) to 99 s (32 atoms, 56 k-points, cell with vacuum) on 16 vCPUs, summing to 6.1 min.", "Together these used 4.8 vCPU-hours.", "These runs were for 5 cuts of its faces together."]}}